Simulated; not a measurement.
{"formula": "Rb2Sc2NpSe6", "space_group": "C2/m", "property": "Bader charges", "method": {"name": "r²SCAN+rVV10, with Bader's analysis of the density", "program": "our DFT code", "known_error": "In our tests on over 100 crystals, our DFT code's and VASP's mean charges of an element differed by 0.01 e in the median, and by about 0.3 e at most, in perchlorates, where our DFT code's match a calculation with all the electrons."}, "notes": ["A Bader charge is not an oxidation state: in a salt it's usually smaller, and in an alloy it also counts how the atoms share the space.", "Our own script averages the atoms' charges, and gives any maximum of the density on a bond between two like atoms of a non-metal or metalloid to those atoms.", "The values leave out spin–orbit coupling.", "The remaining notes are on the crystal's structure and ground state.", "A partly filled 5f shell has several states in r²SCAN, and a calculation can end in one that is up to 0.1 eV per atom above the lowest, with another gap and another ranking of the magnetic orders.", "The ground state's moments on neptunium are the spins alone, without the orbital moments that spin–orbit coupling brings. The real moments on neptunium, and their order, may be quite different, or they may vanish.", "r²SCAN puts the filled 5f levels of neptunium too high and the empty ones too low, so the real gap may be much wider than r²SCAN's.", "With spin–orbit coupling a gap in r²SCAN+rVV10 is usually too narrow, so it needn't be nearer the real one than the gap without.", "r²SCAN+rVV10 can choose the wrong magnetic order, or give one to a crystal that really has none."], "caution": "The crystal's structure or ground state is in some doubt; see the notes after the results.", "structure": {"cell": {"a": 6.9, "b": 12.013, "c": 8.367, "beta": 105.84}, "sites": [["Rb", "4g", 0, 0.1651, 0], ["Sc", "4h", 0, 0.333, 0.5], ["Np", "2c", 0, 0, 0.5], ["Se", "4i", 0.2822, 0, 0.3112], ["Se", "8j", 0.2339, 0.1709, 0.6883]], "relaxed_in": "r²SCAN+rVV10", "starting_structure": "a calculated one from the Alexandria database"}, "values": {"mean_charges_e": {"Rb": 0.81, "Sc": 1.82, "Np": 1.91, "Se": -1.19}, "mean_basin_volumes_Å3": {"Rb": 28.8, "Sc": 10.9, "Np": 20.0, "Se": 36.9}}, "ground_state": {"method": "r²SCAN+rVV10", "program": "our DFT code", "energy_above_hull_meV_per_atom": 0, "magnetic_order": "antiferromagnetic"}, "notes_on_the_results": {"notes": ["The basins leave out 4% of the cell, where the density is under 0.001 electrons per bohr³.", "The remaining notes are on the crystal's structure and ground state.", "The ground state's band edges weren't searched for again with spin–orbit coupling, so its gap with that may be too wide."]}, "run_times": {"this_property": ["Our DFT code, r²SCAN+rVV10 single point with Bader charges (22 atoms, 72 k-points, spin-polarised): 2.3 min on 16 vCPUs (AMD EPYC)."]}}